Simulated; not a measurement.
{"material": "amorphous SiO₂/largely crystalline HfO₂ with an oxide layer of Ta, at 3.6×10¹⁴ cations/cm²", "family": "thinner and thicker dipole layers between amorphous silica and largely crystalline hafnia", "design": {"dopant": "Ta", "codopant": null, "share": 50, "cations": 4}, "added_cations_1e14_per_cm2": {"Ta": 3.63}, "method": "Learned potentials made this structure. NEP89 quenched the two films, and PET-MAD relaxed them, and then, with every mass set to 25 u, melted the middle of the stack at 5000 K, held it at 3200 K for 4.5 ps, cooled it to 1400 K in 9 ps and then to 100 K, and relaxed it. r²SCAN at 500 eV (PAW, Γ point, dipole correction) then relaxed it for up to 12 steps, towards 0.12 eV/Å. Atoms tagged 0 stayed where the potentials put them, and those tagged 2 moved as one body. The undoped stacks' and crystalline oxides' values were calculated beforehand in the DFT code, with the same PAW files. A threshold shift is the vacuum step of a blank, which is the same stack with a layer of HfO₂, less this stack's. The blank's layer has as many cations as this one. What HSE06 adds to the blank is taken from a blank with eight. No cell was tested for whether bonds still join the silica to the hafnia.", "check_against_measurements": "At this dose the method failed its check. With La, Al and Y, mean shifts from the blank were 0.165 V off, where predicting no shift gives 0.166, though the three came out in the measured order. From the stack with no layer, which wasn't the check's zero, they were 0.05 V off. The measured values were interpolated or scaled from other doses, and the other elements and quantities are unchecked at this one. Measured with Ta alone, in other stacks: about +0.1 V from a cap of unknown dose (Sato et al., VLSI Symposium 2008).", "limits": "There is no silicon channel, gate metal or fixed charge, and the layer was put at the interface by hand. The potentials have no explicit long-range electrostatics. PET-MAD's energies favour large dipoles more than r²SCAN's do, so it probably exaggerates differences between layers. The slab's free faces can set its gap. The melt's height is fixed by an assumed volume for each oxide, which the added thickness mostly repeats.", "note": "This is one small glass. Its step scatters from glass to glass by 0.6 to 1.2 V, depending on the layer, so only the mean of many is a prediction. A state's shares are as the DFT code divides it among the atoms, and another division would give other shares.", "zero_of_the_shifts": "The blank only adds HfO₂ to HfO₂, which should shift nothing, yet its vacuum step lies 0.21 ± 0.05 V from that of the stack with no layer, for an unknown cause. So the zero of these shifts is unsure by about that much, and those from the blank were mostly more negative than the measured ones.", "threshold_shift_of_all_cells_V": {"mean": -0.264, "standard_error": 0.068, "cells": 128, "mean_from_the_stack_with_no_layer": -0.051}, "r2SCAN": {"vacuum_step_hafnia_less_silica_eV": 0.436, "slab_gap_eV": 3.016, "highest_filled_state_shares": {"O": 0.96, "Si": 0.0, "Hf": 0.04, "Ta": 0.0}, "lowest_empty_state_shares": {"O": 0.36, "Si": 0.01, "Hf": 0.16, "Ta": 0.47}, "threshold_shift_V": -1.496, "largest_force_left_eV_per_angstrom": 0.848, "dopants": {"Ta": {"effective_coordination_number": 4.28, "oxygen_bond_angstrom": 1.887, "share_of_its_oxygens_on_Si": 0.44, "share_of_its_oxygens_on_Hf": 0.61}}, "Si_O_Si_bridges": 39, "oxygens_on_one_Si": 18, "O_O_bonds": 0}, "structure_from_the_learned_potentials": {"cell_angstrom": [10.5, 10.5, 28.0], "elements": "O O Si O O O O Si Si O O Si O O O Si O O Si Si Si O O Si O O O Si O O Si Si O O O O O Si Si O O O Si Si O O Si O O Si O O O O O O O O O Si O Si Si O O O O Si Si O O Si Hf O O O Hf Hf O O O Hf O Hf O Hf Hf O O Hf Hf O O O O Hf O O O O Hf Hf O Hf Hf O O O O O O O O O Hf Hf Hf Hf O O O O O Hf O O Hf O O O O Hf O O O Hf Hf O O O Hf O O O O O Ta O O O O O Ta Ta O O O Ta", "tags": "10001011101011000110110111110011001110110101000100010101111001010000100011221212111121222222212221121212211211221112122212211111111212221122122111111111111111", "positions_angstrom": [[1.3, 2.663, 11.629], [0.514, 7.755, 7.945], [7.578, 5.099, 5.983], [5.448, 2.96, 7.338], [9.557, 1.384, 11.061], [6.96, 9.418, 5.766], [2.873, 7.821, 11.52], [7.401, 4.092, 15.73], [3.456, 0.017, 9.368], [1.35, 4.02, 5.399], [2.018, 9.498, 13.311], [0.034, 3.964, 6.383], [2.829, 10.43, 10.86], [4.873, 1.054, 15.228], [3.249, 5.728, 5.629], [6.077, 6.374, 8.237], [7.47, 6.648, 5.41], [9.808, 6.082, 9.613], [10.222, 2.599, 11.853], [3.808, 7.034, 6.393], [5.973, 2.594, 10.583], [7.475, 2.403, 9.906], [5.039, 7.69, 5.565], [5.803, 1.785, 16.433], [0.621, 6.359, 11.879], [7.65, 10.23, 10.243], [5.48, 1.014, 10.589], [6.898, 6.605, 11.321], [6.71, 7.757, 7.67], [0.316, 5.029, 7.575], [6.159, 10.385, 9.582], [3.096, 9.369, 12.072], [4.504, 6.445, 7.767], [2.979, 3.756, 7.47], [6.694, 8.47, 15.109], [4.527, 9.798, 12.723], [1.101, 9.53, 15.663], [4.164, 3.02, 8.294], [9.793, 5.66, 11.17], [0.194, 0.534, 18.163], [4.05, 3.232, 5.146], [1.887, 6.156, 9.581], [5.555, 2.891, 5.731], [8.535, 1.096, 9.877], [9.461, 0.794, 8.577], [3.743, 1.508, 8.703], [9.966, 0.881, 7.048], [4.812, 9.522, 9.36], [0.534, 10.145, 6.735], [2.902, 4.169, 5.879], [2.411, 9.718, 8.475], [6.382, 6.414, 9.815], [6.595, 4.036, 5.219], [5.835, 2.823, 12.185], [0.008, 2.388, 6.771], [9.833, 2.257, 13.417], [8.43, 6.289, 11.734], [3.004, 5.181, 11.896], [5.974, 5.565, 12.128], [0.559, 6.25, 8.586], [9.084, 4.483, 5.818], [8.105, 8.348, 16.021], [1.488, 8.949, 7.389], [4.911, 3.516, 9.711], [8.576, 0.774, 6.238], [6.12, 1.372, 5.556], [6.996, 5.216, 7.519], [7.029, 0.372, 6.492], [2.161, 6.385, 11.199], [2.605, 8.134, 6.503], [6.599, 0.377, 8.117], [6.583, 7.89, 6.046], [2.534, 3.485, 12.932], [9.631, 9.138, 12.628], [6.428, 5.592, 22.845], [1.509, 0.344, 21.039], [3.912, 3.945, 18.621], [2.62, 9.091, 21.321], [8.298, 2.11, 19.173], [9.286, 3.842, 20.841], [4.053, 3.974, 14.221], [1.546, 6.005, 17.209], [3.797, 9.309, 15.541], [8.97, 3.936, 18.618], [3.985, 2.094, 22.81], [5.338, 1.088, 13.227], [0.033, 0.34, 22.427], [4.039, 0.344, 20.845], [9.234, 2.093, 22.801], [2.623, 2.094, 21.33], [7.87, 5.591, 21.318], [9.232, 5.596, 22.797], [6.429, 9.087, 22.846], [2.661, 0.605, 17.009], [1.176, 2.092, 22.854], [5.284, 0.338, 22.43], [4.036, 3.841, 20.846], [0.524, 7.8, 17.924], [10.38, 5.386, 18.185], [6.755, 3.839, 21.039], [4.257, 7.173, 18.818], [5.283, 7.339, 22.424], [6.471, 5.313, 15.131], [5.284, 3.84, 22.431], [7.871, 2.091, 21.323], [2.313, 4.072, 17.13], [1.117, 4.273, 14.1], [1.506, 3.842, 21.04], [2.663, 5.739, 19.104], [8.165, 7.125, 17.013], [9.283, 7.34, 20.834], [6.756, 0.34, 21.036], [4.384, 6.897, 14.272], [8.088, 5.624, 19.292], [2.682, 0.395, 14.933], [0.031, 3.842, 22.429], [9.213, 7.183, 18.708], [2.62, 5.593, 21.324], [1.175, 5.594, 22.848], [9.287, 0.345, 20.839], [1.041, 6.726, 15.343], [4.034, 7.339, 20.84], [6.428, 2.088, 22.85], [1.495, 2.164, 17.526], [7.196, 0.182, 13.31], [8.991, 8.012, 14.649], [8.488, 0.289, 18.273], [7.552, 4.114, 17.288], [6.693, 2.684, 15.316], [8.729, 9.71, 16.557], [2.814, 8.869, 19.089], [0.031, 7.341, 22.421], [8.243, 9.027, 19.163], [1.502, 7.342, 21.029], [3.986, 9.089, 22.796], [7.87, 9.09, 21.316], [0.543, 8.274, 14.285], [5.537, 8.21, 17.622], [6.754, 7.341, 21.028], [1.177, 9.088, 22.846], [1.503, 9.558, 17.773], [9.235, 9.092, 22.791], [3.984, 5.594, 22.801], [10.148, 2.999, 16.948], [6.776, 0.83, 17.276], [3.426, 6.963, 16.88], [10.388, 3.2, 14.948], [1.326, 1.899, 15.32], [3.289, 1.606, 13.307], [2.557, 2.391, 19.178], [9.664, 4.071, 11.423], [4.89, 2.739, 17.364], [4.853, 7.958, 15.913], [5.174, 5.33, 13.801], [6.772, 8.099, 11.953], [8.815, 4.276, 14.961], [5.188, 5.457, 18.693], [7.922, 8.997, 13.191]]}, "structure_after_r2SCAN": {"cell_angstrom": [10.5, 10.5, 28.0], "elements": "O O Si O O O O Si Si O O Si O O O Si O O Si Si Si O O Si O O O Si O O Si Si O O O O O Si Si O O O Si Si O O Si O O Si O O O O O O O O O Si O Si Si O O O O Si Si O O Si Hf O O O Hf Hf O O O Hf O Hf O Hf Hf O O Hf Hf O O O O Hf O O O O Hf Hf O Hf Hf O O O O O O O O O Hf Hf Hf Hf O O O O O Hf O O Hf O O O O Hf O O O Hf Hf O O O Hf O O O O O Ta O O O O O Ta Ta O O O Ta", "tags": "10001011101011000110110111110011001110110101000100010101111001010000100011221212111121222222212221121212211211221112122212211111111212221122122111111111111111", "positions_angstrom": [[1.116, 3.1, 11.748], [0.514, 7.755, 7.945], [7.578, 5.099, 5.983], [5.448, 2.96, 7.338], [9.615, 1.569, 10.972], [6.96, 9.418, 5.766], [2.672, 8.055, 11.487], [6.873, 4.598, 15.492], [3.434, 0.045, 9.372], [1.35, 4.02, 5.399], [1.778, 9.827, 13.212], [0.034, 3.964, 6.383], [2.744, 10.604, 10.823], [4.563, 1.356, 15.22], [3.249, 5.728, 5.629], [6.077, 6.374, 8.237], [7.47, 6.648, 5.41], [9.732, 6.167, 9.524], [10.04, 2.859, 11.827], [3.808, 7.034, 6.393], [5.959, 2.687, 10.563], [7.454, 2.461, 9.862], [5.039, 7.69, 5.565], [5.414, 2.242, 16.376], [0.442, 6.53, 11.803], [7.643, 10.329, 10.278], [5.468, 1.113, 10.581], [6.741, 6.775, 11.317], [6.71, 7.757, 7.67], [0.316, 5.029, 7.575], [6.144, 10.471, 9.61], [2.936, 9.59, 12.085], [4.504, 6.445, 7.767], [2.979, 3.756, 7.47], [6.315, 8.931, 14.946], [4.328, 10.056, 12.786], [0.671, 10.136, 15.487], [4.164, 3.02, 8.294], [9.621, 5.841, 11.099], [-0.171, 1.054, 18.022], [4.05, 3.232, 5.146], [1.843, 6.176, 9.645], [5.555, 2.891, 5.731], [8.541, 1.182, 9.867], [9.461, 0.794, 8.577], [3.743, 1.508, 8.703], [9.966, 0.881, 7.048], [4.805, 9.578, 9.424], [0.534, 10.145, 6.735], [2.902, 4.169, 5.879], [2.411, 9.718, 8.475], [6.33, 6.424, 9.804], [6.595, 4.036, 5.219], [5.789, 3.002, 12.131], [0.008, 2.388, 6.771], [9.492, 2.52, 13.338], [8.297, 6.55, 11.671], [2.868, 5.519, 12.194], [5.791, 5.789, 12.141], [0.559, 6.25, 8.586], [9.084, 4.483, 5.818], [7.7, 8.917, 15.89], [1.488, 8.949, 7.389], [4.89, 3.58, 9.67], [8.576, 0.774, 6.238], [6.12, 1.372, 5.556], [6.996, 5.216, 7.519], [7.029, 0.372, 6.492], [2.007, 6.575, 11.26], [2.605, 8.134, 6.503], [6.599, 0.377, 8.117], [6.583, 7.89, 6.046], [2.12, 3.715, 13.342], [9.414, 9.381, 12.445], [5.986, 6.124, 22.679], [1.067, 0.876, 20.873], [3.515, 4.475, 18.497], [2.178, 9.623, 21.155], [7.892, 2.663, 19.014], [8.844, 4.374, 20.675], [3.749, 4.308, 14.338], [1.173, 6.505, 17.098], [3.302, 9.661, 15.574], [8.51, 4.483, 18.442], [3.544, 2.626, 22.644], [5.147, 1.391, 13.242], [-0.408, 0.872, 22.261], [3.597, 0.876, 20.679], [8.792, 2.625, 22.635], [2.181, 2.626, 21.164], [7.428, 6.123, 21.152], [8.791, 6.128, 22.631], [5.988, 9.619, 22.68], [2.266, 1.145, 16.851], [0.735, 2.624, 22.688], [4.843, 0.87, 22.264], [3.594, 4.373, 20.68], [0.127, 8.318, 17.762], [9.969, 5.856, 17.985], [6.313, 4.371, 20.873], [3.906, 7.681, 18.674], [4.841, 7.871, 22.258], [5.899, 5.784, 14.928], [4.842, 4.372, 22.265], [7.43, 2.623, 21.157], [1.936, 4.59, 16.97], [0.528, 4.827, 14.068], [1.064, 4.374, 20.874], [2.263, 6.27, 18.946], [7.791, 7.674, 16.859], [8.842, 7.872, 20.668], [6.314, 0.872, 20.87], [3.931, 7.4, 14.078], [7.662, 6.162, 19.113], [2.387, 0.804, 14.829], [-0.411, 4.374, 22.263], [8.819, 7.715, 18.556], [2.178, 6.125, 21.158], [0.734, 6.126, 22.682], [8.846, 0.877, 20.673], [0.755, 7.27, 15.233], [3.592, 7.871, 20.674], [5.987, 2.62, 22.684], [1.138, 2.702, 17.341], [7.017, 0.516, 13.167], [8.662, 8.556, 14.565], [8.153, 0.815, 18.188], [7.169, 4.662, 17.032], [6.241, 3.117, 15.186], [8.318, 10.282, 16.424], [2.429, 9.369, 18.882], [-0.411, 7.873, 22.255], [7.852, 9.532, 19.007], [1.061, 7.874, 20.863], [3.544, 9.621, 22.63], [7.428, 9.622, 21.15], [0.222, 8.774, 14.172], [5.179, 8.672, 17.464], [6.312, 7.873, 20.862], [0.736, 9.62, 22.68], [1.116, 10.078, 17.602], [8.793, 9.624, 22.625], [3.542, 6.126, 22.635], [9.742, 3.42, 16.706], [6.412, 1.354, 17.236], [3.161, 7.277, 16.722], [9.834, 3.672, 14.808], [1.192, 2.559, 14.968], [3.115, 1.922, 13.213], [2.11, 2.93, 19.009], [9.38, 4.263, 11.324], [4.479, 3.219, 17.256], [4.494, 8.364, 15.764], [4.559, 5.775, 13.562], [6.537, 8.306, 11.822], [8.269, 4.71, 14.643], [4.807, 5.948, 18.642], [7.683, 9.326, 12.992]]}, "run_times": ["melt and quench of 2 cells with the learned potential PET-MAD, 64 runs (158 atoms): 1,997 to 5,531 s each on 4 vCPUs (AMD EPYC, Intel Xeon).", "r²SCAN relaxation, 128 runs (158 atoms): 118 to 1,079 s each on 16 vCPUs (AMD EPYC, Intel Xeon).", "HSE06 single point, 4 runs (158 atoms): 459 to 984 s each on 16 vCPUs (AMD EPYC, Intel Xeon)."]}